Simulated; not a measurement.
{"formula": "La6Ge3S14", "space_group": "P3", "property": "elastic stiffness", "method": {"name": "r²SCAN, from the stresses under strains of about 1% with the atoms relaxed, at 0 K", "program": "dft", "known_error": "In our tests of r²SCAN on semiconductors and insulators without moments, the bulk modulus was typically 6% from the measured one (167 crystals), and the shear modulus 4%, mostly too high (57)."}, "notes": ["The constants are the independent ones, in Voigt's notation, with x along a and y in the plane of a and b.", "The first three moduli are a polycrystal's, as Hill's means of Reuss's and Voigt's bounds, and they give the sound speeds and the Debye temperature. The hydrostatic bulk modulus is a single crystal's, in the limit of zero pressure. The minimum conductivity is Cahill's estimate of what vibrations alone would carry in the same solid fully disordered, at high temperature, and isn't the crystal's.", "An elastically stable crystal can still have unstable vibrations.", "The remaining notes are on the crystal's structure and ground state.", "The gap in r²SCAN is typically 20 to 30% too narrow, by our tests."], "structure": {"cell": {"a": 10.438, "c": 5.851}, "sites": [["La", "3d", 0.0226, 0.4564, 0], ["La", "3d", 0.3071, 0.2085, 0.5097], ["Ge", "1a", 0, 0, 0.0945], ["Ge", "1b", "1/3", "2/3", 0.5842], ["Ge", "1c", "2/3", "1/3", 0.2505], ["S", "1a", 0, 0, 0.7214], ["S", "1b", "1/3", "2/3", 0.212], ["S", "3d", 0.0772, 0.2235, 0.2429], ["S", "3d", 0.1879, 0.7442, 0.7357], ["S", "3d", 0.4109, 0.2463, 0.996], ["S", "3d", 0.5046, 0.0837, 0.4834]], "relaxed_in": "r²SCAN", "starting_structure": "a calculated one from the Alexandria database"}, "values": {"bulk_modulus_GPa": 64.0, "shear_modulus_GPa": 31.1, "young_modulus_GPa": 80.2, "poisson_ratio": 0.29, "elastically_stable": true, "elastic_constants_GPa": {"C11": 102, "C12": 39.5, "C13": 48.8, "C33": 98.6, "C44": 35.3, "C14": 0.5, "C15": 0.2}, "density_g_per_cm3": 4.51, "hydrostatic_bulk_modulus_GPa": 64.0, "bulk_modulus_bounds_GPa": [64.0, 64.0], "shear_modulus_bounds_GPa": [30.8, 31.4], "universal_anisotropy_index": 0.1, "bulk_over_shear_modulus": 2.06, "young_moduli_along_x_y_z_GPa": [74.6, 74.6, 64.9], "linear_compressibilities_along_x_y_z_per_TPa": [5.43, 5.43, 4.77], "longitudinal_sound_speed_km_per_s": 4.83, "transverse_sound_speed_km_per_s": 2.62, "mean_sound_speed_km_per_s": 2.93, "debye_temperature_K": 302, "minimum_lattice_thermal_conductivity_W_per_m_K": 0.67}, "measured": ["Measured on La6Ge3S14 (Dy6Ge2.5S14 type, P63): density 4.6 g/cm³ (X-ray density)."], "ground_state": {"method": "r²SCAN", "program": "dft", "energy_above_hull_meV_per_atom": 4, "magnetic_order": "none"}, "run_times": {"this_property": ["r²SCAN relaxation in a fixed cell for the elastic constants, 5 runs (23 atoms, 36 k-points): from 21 s (3 steps) to 81 s (7 steps) on 16 vCPUs (AMD EPYC), summing to 5.0 min."]}}